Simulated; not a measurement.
{"formula": "CsAgGa2Br8", "space_group": "P-3", "property": "effective masses", "method": {"name": "r²SCAN+rVV10 without spin–orbit coupling or phonons, as the bare bands' conductivity masses, averaged over each edge's carriers at 300 K", "program": "The DFT code and BoltzTraP2 26.3.1", "known_error": "We have no test on bands as narrow as its holes', whose masses depend strongly on the functional, and whose real carriers often hop as small polarons, while in our tests the electrons' masses of 12 semiconductors were 8% off HSE06's."}, "notes": ["A carrier's mass is the harmonic mean over directions.", "The distance to the next band is the least at one k-point, among the states within 0.1 eV of the edge.", "The remaining notes are on the crystal's structure and ground state.", "r²SCAN+rVV10 puts Cu's and Ag's filled d levels too high, so such a compound's gap is typically 1 to 2 eV too narrow, and can close."], "structure": {"cell": {"a": 6.722, "c": 9.651}, "sites": [["Cs", "1a", 0, 0, 0], ["Ag", "1b", 0, 0, 0.5], ["Ga", "2d", "1/3", "2/3", 0.2506], ["Br", "2d", "1/3", "2/3", 0.0085], ["Br", "6g", -0.0035, 0.3395, 0.3251]], "relaxed_in": "r²SCAN+rVV10", "starting_structure": "a calculated one from the Alexandria database"}, "values": {"electron_mass_mₑ": 0.38, "electron_masses_by_direction_mₑ": {"in the ab plane": 0.38, "along c": 0.4}, "electron_density_of_states_mass_mₑ": 0.37, "effective_density_of_conduction_states_at_300_K_per_cm3": 5.7e+18, "conduction_bottom_at": "Γ", "distance_to_the_next_conduction_band_eV": 0.81, "hole_mass_mₑ": 4.3, "hole_masses_by_direction_mₑ": {"in the ab plane": 4.0, "along c": 5.1}, "hole_density_of_states_mass_mₑ": 8.2, "effective_density_of_valence_states_at_300_K_per_cm3": 5.9e+20, "valence_top_at": "M", "distance_to_the_next_valence_band_eV": 0.0}, "ground_state": {"method": "r²SCAN+rVV10", "program": "dft", "energy_above_hull_meV_per_atom": 0, "magnetic_order": "none"}, "run_times": {"this_property": ["r²SCAN+rVV10 single point with band energies, 5 runs (12 atoms, 24 k-points): from 6 s (bands at 30 k-points) to 69 s (bands at 320 k-points) on 16 vCPUs, summing to 2.1 min.", "r²SCAN+rVV10 single point with band energies (12 atoms, 24 k-points, bands at 3 k-points): 10 s on 4 vCPUs (Intel Xeon).", "BoltzTraP2, band interpolation and Boltzmann transport (12 atoms, 3 bands, 458 irreducible k-points): 13 s on 4 vCPUs (Intel Xeon).", "Together these used 35 vCPU-minutes."]}}